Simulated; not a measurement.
{"formula": "Sc3Co8Cu", "space_group": "R3m", "property": "relaxed structure and formation energy", "method": {"name": "r²SCAN", "program": "dft", "known_error": "On magnetic metals in our tests, it missed measured formation enthalpies by 0.08 eV per atom and volumes by 2% on average. Its competing phases and elements may have used any of our builds. Put on one zero, their energies agreed within 0.13 meV per atom in nine of ten, but about one magnetic run in fifty ended in another state."}, "notes": ["A learned potential took the relaxation's first steps, and DFT finished it. No distortion of lower symmetry was looked for, except any that an order of spins or orbitals brings, so the crystal may be unstable against one.", "The hull is built from a list of measured and predicted phases of these elements, in the same method. Most of those were relaxed by a learned potential and then loosely by DFT, which in a few left the potential's cell as it was.", "In our tests the cohesive energies of 22 transition metals missed by 0.4 eV per atom on average, and a compound carries its elements' errors in proportion.", "The states at the Fermi level are averaged over about 0.1 eV.", "A label such as Sc1 counts that element's sites, in the structure's order.", "The formation energy is relative to hcp Sc (ferromagnetic in r²SCAN, unlike the real metal; the moments lower that metal by about 40 meV per Sc atom), ferromagnetic fcc Co (lower in r²SCAN than its usual form) and fcc Cu.", "Our list of phases has no other structure of this formula, so none was compared.", "r²SCAN puts the magnetic metals Cr, Fe and Co too low in energy beside many of their compounds, so one that has been made can seem unstable, most of all where that element is among its competing phases. In our tests, the formation energies of CoSb, Co₂P, Zr₂Co, HfCo₂, FeGe, FeSi and Cr₃Si lay about 0.1 to 0.2 eV per atom above measured ones, but those of Pt's alloys with Cr or Fe (CrPt₃, FePt, FePt₃ and Fe₃Pt) lay about as far below.", "r²SCAN can give a metal moments that are too large, or that the real one lacks, and can choose the wrong order."], "structure": {"cell": {"a": 4.834, "c": 23.534}, "sites": [["Sc", "3a", 0, 0, 0], ["Sc", "3a", 0, 0, 0.1296], ["Sc", "3a", 0, 0, 0.5117], ["Co", "3a", 0, 0, 0.3163], ["Co", "3a", 0, 0, 0.8171], ["Co", "9b", 0.1673, 0.8327, 0.399], ["Co", "9b", 0.165, 0.835, 0.9015], ["Cu", "3a", 0, 0, 0.6325]], "relaxed_in": "r²SCAN", "before_relaxation": {"source": "a calculated one from the Alexandria database", "space_group": "R3m", "cell": {"a": 4.834, "c": 23.653}, "sites": [["Sc", "3a", 0, 0, 0], ["Sc", "3a", 0, 0, 0.1289], ["Sc", "3a", 0, 0, 0.5114], ["Co", "3a", 0, 0, 0.3167], ["Co", "3a", 0, 0, 0.817], ["Co", "9b", 0.1674, 0.8326, 0.3994], ["Co", "9b", 0.1666, 0.8334, 0.9011], ["Cu", "3a", 0, 0, 0.6322]]}}, "values": {"formation_energy_eV_per_atom": -0.187, "energy_above_hull_meV_per_atom": 27, "cohesive_energy_eV_per_atom": 4.67, "band_gap_eV": 0.0, "states_at_fermi_level_per_eV_per_atom": 0.9, "unenhanced_sommerfeld_coefficient_mJ_per_K2_per_mol_of_atoms": 2.13, "density_g_per_cm3": 7.01, "volume_Å3_per_atom": 13.23, "magnetic_order": "ferromagnetic", "kind_of_order_is_decided_in_this_method": true, "net_moment_μB_per_formula_unit": 10.43, "dimensions_of_bonding": 3, "is_polar": true, "nearest_neighbours_Å": {"Co–Co": 2.38, "Sc–Co": 2.7, "Co–Cu": 2.73}, "neighbours": {"Sc1": "12 Co (3 at 2.70, 3 at 2.82 and 6 at 2.87 Å), 3 Cu at 2.90 Å and 1 Sc at 3.05 Å", "Sc2": "12 Co (3 at 2.83 and 9 at 2.85 Å) and 4 Sc (3 at 3.02 and 1 at 3.05 Å)", "Sc3": "12 Co (6 at 2.76, 3 at 2.87 and 3 at 3.00 Å), 1 Cu at 2.84 Å and 3 Sc at 3.02 Å", "Co1": "6 Co (3 at 2.38 and 3 at 2.40 Å), 3 Sc at 2.82 Å and 3 Cu at 2.82 Å [icosahedron]", "Co2": "6 Co (3 at 2.42 and 3 at 2.43 Å) and 6 Sc (3 at 2.83 and 3 at 2.87 Å) [icosahedron]", "Co3": "6 Co (1 at 2.40, 2 at 2.41 and 3 at 2.43 Å), 1 Cu at 2.73 Å and 5 Sc (2 at 2.85, 2 at 2.87 and 1 at 3.00 Å) [icosahedron]", "Co4": "6 Co at 2.38 to 2.44 Å, 4 Sc (1 at 2.70, 2 at 2.76 and 1 at 2.85 Å) and 2 Cu at 2.85 Å [icosahedron]", "Cu": "12 Co (3 at 2.73, 3 at 2.82 and 6 at 2.85 Å) and 4 Sc (1 at 2.84 and 3 at 2.90 Å)"}, "lowest_mixture_of_other_formulas": [{"formula": "ScCo2", "space_group": "Fd-3m", "share_of_atoms": 0.625, "formation_energy_eV_per_atom": -0.275, "structure_is_from": "the Materials Project"}, {"formula": "Sc2Co3Cu4", "space_group": "Fmmm", "share_of_atoms": 0.188, "formation_energy_eV_per_atom": -0.224, "structure_is_by_analogy": true}, {"formula": "Co", "share_of_atoms": 0.188}], "energy_above_that_mixture_meV_per_atom": 27}, "run_times": {"relaxation_and_ground_state": ["The learned potential PET-OMat, first guess at the structure, which DFT may not use (12 atoms): 7 s on 4 vCPUs (Intel Xeon).", "r²SCAN single point, 2 runs (12 atoms, spin-polarised): 59 s (64 k-points) and 1.7 min (256 k-points, light settings) on 4 vCPUs (AMD EPYC).", "r²SCAN single point (12 atoms, 256 k-points, spin-polarised, light settings): 94 s on 16 vCPUs (AMD EPYC).", "r²SCAN relaxation, 6 runs (spin-polarised): from 27 s (12 atoms, 256 k-points, 6 steps) to 1.8 min (24 atoms, 128 k-points, 9 steps) on 16 vCPUs (AMD EPYC), summing to 4.7 min.", "r²SCAN single point, 8 runs (12 atoms, 256 k-points, light settings): from 21 s to 65 s (spin-polarised) on 4 vCPUs (AMD EPYC), summing to 5.8 min.", "r²SCAN single point, 16 runs (spin-polarised): from 25 s (12 atoms, 500 k-points) to 71 s (24 atoms, 392 k-points) on 16 vCPUs (AMD EPYC), summing to 9.7 min.", "r²SCAN single point, with its SCF unconverged (12 atoms, 256 k-points, spin-polarised, light settings): 6.2 min on 4 vCPUs (AMD EPYC).", "r²SCAN single point with band energies (12 atoms, 500 k-points, bands at 154 k-points, spin-polarised): 38 s on 16 vCPUs (AMD EPYC).", "Together these used 5.4 vCPU-hours."]}}